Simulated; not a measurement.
{"material": "rutile TiO₂ with 2 Al for Ti and 1 O vacancy in 16 formula units, in the lowest arrangement found, as a (100) film at +1% biaxial strain", "wanted": "its permittivity, soft modes and gap, as a capacitor's dielectric", "series": ["rutile TiO₂ with 2 Al for Ti and 1 O vacancy in 16 formula units, in the lowest arrangement found, as a (hkl) film at +1% biaxial strain: the film's plane changes", "rutile TiO₂ with 2 Al for Ti and 1 O vacancy in 16 formula units, in the lowest arrangement found, as a (100) film under biaxial strain: the strain changes", "rutile TiO₂ with n times 2 Al for Ti and 1 O vacancy, in the lowest arrangement found, as a (100) film at +1% biaxial strain: the share changes"], "method": "Plane-wave PAW DFT in VASP 6.6.1 (a patched build, r10), at 0 K and without spin, in a neutral periodic cell, Ti₁₄Al₂O₃₁. It has a cutoff of 600 eV, mostly the GW potentials, a correction for Pulay stress, and 8 k-points, moved a quarter of a step off Γ. The learned potential PET-MAD relaxed all 44 distinct arrangements of the added and missing atoms, and the film keeps the stress-free cell's. It then searched for distortions from 33 shaken starts, and PBEsol relaxed its lowest minimum. The arrangements had two searches, of which the second and longer favoured symmetric ones, and replaced the first only if PBEsol put it 3 meV per formula unit lower. Each functional relaxed the atoms and the lattice itself, and went on downhill wherever a vibration at Γ was unstable, alone or with a strain, whose stiffness was taken from the learned potential. So only distortions with this cell's period were tried. The film is a bulk cell with no surfaces, which can stretch and shear out of its plane. Its strain is counted from the stress-free cell's lattice in the same functional, with the shear that its dopants' order gives it, and is positive in tension. Force constants are by central differences: along all 138 directions in PBEsol, and along the soft and polar ones (18 in r²SCAN+rVV10 and 21 in the LDA) in the others, with PBEsol's between the rest. Optical permittivities and Born charges are by perturbation theory, which VASP doesn't have for meta-GGAs. So each permittivity that is labelled r²SCAN+rVV10 has that functional's structure and forces, but PBEsol's optical part and Born charges on that structure. For fields of 1 MV/cm, the atoms are relaxed at fixed strain under the field's forces on their zero-field Born charges, with the symmetry that the field leaves. Gaps are on a finer mesh through Γ. A hybrid's is for the r²SCAN+rVV10 structure, as PBEsol's gap there plus the hybrid's change from it on a coarse mesh. The dielectric-dependent hybrid is PBE0 with its share of exact exchange set to 1 over PBEsol's mean optical permittivity there.", "definitions": "Permittivities are relative and at fixed strain, for one domain with classical ions at 0 K, and have no part from moving walls, hopping defects or carriers. a, b and c are the conventional axes of the ideal rutile structure, as this cell deforms them. Where it shears them, values along a, b and c are along the three perpendicular directions that lie nearest to them. A mean is a third of the trace. A numerical range is for every force constant being 0.1 eV/Å² stiffer or softer, and a permittivity is given as over a value where a direction that carries a dipole is too flat to resolve. The permittivity between two fields is the change in electric displacement over the change in field, each applied to the relaxed cell. An axis's soft mode is the lowest transverse vibration that gives at least a tenth of the ions' permittivity along it, or else the one that gives most. Where several give about a tenth, a slight change in the forces can change which that is. Even with no strain, a film's plane can split equal vibrations, and so their share. A negative frequency is an imaginary one. A polar distortion is one that allows a polarisation which the ions on their ideal sites wouldn't, and may be only a dopant's off-centring. Shifts are from the nearest ideal sites, less the anions' mean shift. Their polarisation has no part from the electrons, and includes that of the atoms that move around a dopant or vacancy, which isn't ferroelectricity. Space groups hold within 0.012 Å, and coordinations are Hoppe's effective ones. A cell's framework is the bonds of the cations on Ti's sites, up to 1.3 times each one's mean length. The cell counts as its phase while it keeps most of the ideal framework's bonds, gains few others, and keeps roughly its shape, so it may be tilted, distorted, or rebuilt around a dopant.", "known_errors": ["Against measurements, where the first method is judged by marks that were set beforehand. In these checks alone, a cell with any polar distortion counts as having a 1/ε of 0, since none of the measured crystals is ferroelectric.", "1/ε of rutile, anatase, SnO₂ and GeO₂ at room temperature, in r²SCAN+rVV10, PBEsol and the LDA: 7 values are off by a mean 27%, 31% and 21%, or with signs −23%, −31% and −19% (mark 20%). That misses.", "1/ε of rutile, titanates and BaZrO₃ under 50 K, in r²SCAN+rVV10, PBEsol and the LDA: 6 values are off by a mean 32%, 49% and 31%, or with signs −27%, −49% and −2.7% (mark 20%). That misses.", "1/ε between undoped oxides or their axes, in r²SCAN+rVV10, PBEsol and the LDA: 20 changes are off by 23%, 24% and 26% of their mean size (mark 50%); the sign is right in 20, 20 and 20 of 20 (mark 80%). That passes. Scored again afterwards, with each polar cell's own permittivity: 20 changes are off by 24%, 26% and 26% of their mean size; the sign is right in 20, 19 and 20 of 20.", "1/ε with doping or alloying, in rutile, perovskites and MgO, where Al in rutile has only a sign, in r²SCAN+rVV10, PBEsol and the LDA: 7 changes are off by 132%, 122% and 136% of their mean size (mark 50%); the sign is right in 8, 5 and 7 of 10 (mark 80%). That misses. Scored again afterwards, with each polar cell's own permittivity: 7 changes are off by 62%, 72% and 63% of their mean size; the sign is right in 8, 6 and 7 of 10.", "Anatase's soft mode under strain, with no measurement on strained rutile, in r²SCAN+rVV10, PBEsol and the LDA: 3 changes are off by 113%, 121% and 62% of their mean size (mark 50%); the sign is right in 3, 3 and 3 of 3 (mark 100%). That misses.", "SrTiO₃'s permittivity between ±1 MV/cm at room temperature, from a fit that is probably extrapolated, and which of two directions in rutile a field lowers more, in r²SCAN+rVV10, PBEsol and the LDA: 1 value is off by 39%, 54% and 17%, or with signs 39%, 54% and 17% (mark 30%); the sign is right in 1, 1 and 1 of 1 (mark 100%). That misses.", "Undoped oxides' soft modes at room temperature, in r²SCAN+rVV10, PBEsol and the LDA: 11 values are off by a mean 17%, 27% and 15%, or with signs −14%, −27% and −9% (mark 15%). That misses.", "Lattice constants from rutile to RuO₂, IrO₂ and SnO₂, in r²SCAN+rVV10, PBEsol and the LDA: 6 changes are off by 10%, 17% and 16% of their mean size (mark 20%); the sign is right in 6, 6 and 6 of 6 (mark 100%). That passes.", "Undoped oxides' lattice constants at room temperature, in r²SCAN+rVV10, PBEsol and the LDA: 12 values are off by a mean 0.2%, 0.3% and 1.2%, or with signs −0.2%, −0.3% and −1.2% (mark 0.5%). That passes.", "Undoped oxides' optical permittivity, which for the first method is PBEsol's on its structure, in r²SCAN+rVV10, PBEsol and the LDA: 7 values are off by a mean 15%, 16% and 15%, or with signs 15%, 16% and 15% (mark 10%). That misses.", "Undoped oxides' gaps, mostly optical ones, in HSE06, the dielectric-dependent hybrid, r²SCAN+rVV10, PBEsol and the LDA: 18 values are off by a mean 8%, 6%, 29%, 42% and 40%, or with signs −2.6%, 3.0%, −29%, −42% and −40% (mark 10%); 11 changes are off by 38%, 20%, 38%, 48% and 43% of their mean size (mark 50%); the sign is right in 10, 11, 10, 9 and 10 of 11 (mark 80%). That passes.", "Undoped rutile TiO₂ is much too soft here. Its permittivity in r²SCAN+rVV10 is about 270 along a and 440 along c, against a measured 90 and 167 at room temperature, and 115 and 251 at 4 K (Samara and Peercy). So it probably turns polar too readily with strain or dopants. In PBEsol even the stress-free crystal distorts, by its vibration at (½, ½, ¼), which the real one doesn't.", "A ferroelectric cell's permittivity is that of one frozen domain. So a dopant or strain that makes it more polar can lower it here, and yet raise it at room temperature, by bringing the Curie point nearer. No such permittivity has a check against measurements.", "A finer k-mesh moved a soft mode's force constant by up to 0.1 eV/Å² in rutile, anatase and SrTiO₃, which is about 3% of a permittivity of 100, and 30% of one of 1,000. Equivalent axes can differ by as much. Four cases were repeated whole on finer meshes, which moved their gaps by under 1%.", "In the first 63 repeats in Quantum ESPRESSO, with other potentials, PBEsol's 1/ε differed by a median 3%. Soft crystals differed more: KTaO₃'s permittivity was about 330 here and 2,500 there, and BaO's 109 and 75.", "A doped cell is one arrangement, and not an average over them. So the arrangement, and the cell's shape, can decide the sign of a change, and of a trend with the share.", "The learned potential slightly favours polar forms. Of the first 135 cells that were searched again from another seed, two ended lower, by 1 and 4 meV per formula unit. "], "doubts": ["Some of these results are doubtful; see the notes after them."], "static_permittivity_along_a_b_c": {"r²SCAN+rVV10": [97.7, 110, 349], "PBEsol": [90.1, 102, 124], "LDA": [88.2, 101, 830]}, "principal_static_permittivities": {"r²SCAN+rVV10": [68.7, 131, 357], "PBEsol": [73.1, 115, 129], "LDA": [66.4, 122, 830]}, "optical_permittivity_along_a_b_c": {"PBEsol on the r²SCAN+rVV10 structure": [6.17, 6.31, 7.62], "PBEsol": [6.09, 6.22, 7.42], "LDA": [6.23, 6.37, 7.73]}, "normal to the film": {"static_permittivity's_numerical_range": {"r²SCAN+rVV10": [91.2, 105], "PBEsol": [85.1, 95.1], "LDA": [83.2, 93.1]}, "permittivity_between_fields_of_±1_MV_per_cm": {"r²SCAN+rVV10": 92.3, "PBEsol": 91.7, "LDA": 83.6}, "polarisation_gained_in_each_field_uC_per_cm2": {"r²SCAN+rVV10": [8.38, 7.79], "PBEsol": [7.8, 8.26], "LDA": [7.44, 7.19]}, "energy_stored_in_each_field_J_per_cm3": {"r²SCAN+rVV10": [4.11, 3.71], "PBEsol": [3.89, 4.22], "LDA": [3.64, 3.47]}}, "soft_mode_along_a_b_c_per_cm": {"r²SCAN+rVV10": [79, 79, 57], "PBEsol": [81, 81, 104], "LDA": [80, 80, 43]}, "its_share_of_the_ions'_permittivity": {"r²SCAN+rVV10": [0.22, 0.27, 0.65], "PBEsol": [0.34, 0.45, 0.27], "LDA": [0.38, 0.45, 0.92]}, "the_cell's_lowest_and_highest_optical_vibration_per_cm": {"PBEsol": [77, 876]}, "gap_eV": {"r²SCAN+rVV10": 2.35, "PBEsol": 2.04, "LDA": 1.95, "HSE06": 3.55, "dielectric-dependent hybrid": 3.35}, "dielectric-dependent_hybrid's_share_of_exact_exchange": 0.149, "space_group": {"r²SCAN+rVV10": "P1, with a polar distortion", "PBEsol": "P1, with a polar distortion", "LDA": "P1, with a polar distortion"}, "a_b_c_A": {"r²SCAN+rVV10": [4.515, 4.614, 2.97], "PBEsol": [4.529, 4.626, 2.962], "LDA": [4.48, 4.582, 2.941]}, "angles_deg": {"r²SCAN+rVV10": [90.0, 90.0, 88.9], "PBEsol": [90.0, 90.0, 88.9], "LDA": [90.0, 90.0, 89.0]}, "volume_per_formula_unit_A3": {"r²SCAN+rVV10": 30.94, "PBEsol": 31.02, "LDA": 30.18}, "mean_polar_shift_of_Ti_along_a_b_c_A": {"r²SCAN+rVV10": [0.034, 0.035, 0.032], "PBEsol": [0.037, 0.039, 0.058], "LDA": [0.034, 0.036, 0.017]}, "as_a_film": {"normal_along_a_b_c": [1.0, -0.01, 0.0], "mean_stress_in_the_plane_GPa": {"r²SCAN+rVV10": 3.2, "PBEsol": 2.9, "LDA": 3.2}, "energy_over_the_stress-free_cell_meV_per_formula_unit": {"r²SCAN+rVV10": 6.3, "PBEsol": 5.6, "LDA": 6.1}}, "what_explains_them_in_r²SCAN+rVV10": {"by_element": {"Al": {"mean_bond_A": 1.908, "shortest_bond_A": 1.875, "coordination": 6.0, "largest_shift_A": 0.07, "mean_PBEsol_born_charge_along_a_b_c_e": [3.9, 3.96, 3.48]}, "Ti": {"mean_bond_A": 1.94, "shortest_bond_A": 1.756, "coordination": 5.6, "largest_shift_A": 0.39, "mean_PBEsol_born_charge_along_a_b_c_e": [5.42, 5.57, 7.03]}, "O": {"largest_shift_A": 0.18, "mean_PBEsol_born_charge_along_a_b_c_e": [-2.7, -2.77, -3.4]}}, "framework's_bonds": {"ideal": 93, "lost": 0, "new": 0}, "cations_on_the_sites_beside_each_anion_vacancy": ["Ti Ti Ti"], "valence_edge": {"over_the_mean_potential_at_the_oxygen_cores_eV": 122.73, "elements'_shares": {"O": 0.98}}, "conduction_edge": {"over_the_mean_potential_at_the_oxygen_cores_eV": 125.08, "elements'_shares": {"Ti": 0.95, "O": 0.05}}}, "changes": {"from": "rutile TiO₂ with 2 Al for Ti and 1 O vacancy in 16 formula units, in the lowest arrangement found, as a (100) film at 0% biaxial strain", "1000 over the static permittivity normal to the film": {"r²SCAN+rVV10": -0.2, "PBEsol": 2.3, "LDA": -1.0, "methods_agree_on_the_sign": "no"}, "1000 over the mean static permittivity": {"r²SCAN+rVV10": 2.8, "PBEsol": 3.6, "LDA": -2.1, "methods_agree_on_the_sign": "no"}, "the permittivity between fields of ±1 MV/cm normal to the film": {"r²SCAN+rVV10": 5.2, "PBEsol": -15.3, "LDA": 6.9, "methods_agree_on_the_sign": "no"}, "the gap, in eV": {"r²SCAN+rVV10": 0.04, "PBEsol": 0.03, "LDA": 0.02, "HSE06": 0.04, "dielectric-dependent hybrid": 0.05, "methods_agree_on_the_sign": "too close to tell"}}, "r²SCAN+rVV10_structure": {"cell_A": [[4.559, 4.654, 5.94], [4.559, 4.654, -5.941], [-4.471, 4.574, -5.94]], "fractional_positions": {"Al": "0.1231 0.3667 0.0005; 0.3656 0.1241 0.0006", "Ti": "0.0088 0.0102 0.9999; 0.1236 0.8717 0.4960; 0.0072 0.4858 0.5119; 0.3731 0.6216 0.4961; 0.2514 0.2419 0.4992; 0.6279 0.3676 0.5039; 0.4965 0.9963 0.4906; 0.8770 0.1182 0.5039; 0.2707 0.7617 0.0005; 0.6301 0.9186 0.9992; 0.4711 0.4739 0.9984; 0.9158 0.6325 0.9995; 0.7610 0.2713 0.0005; 0.7517 0.7415 0.5007", "O": "0.0932 0.0977 0.4963; 0.2197 0.2719 0.6999; 0.4698 0.0186 0.7030; 0.0216 0.4750 0.2990; 0.1128 0.5917 0.9962; 0.2750 0.2238 0.3017; 0.1509 0.1487 0.0040; 0.3341 0.3401 0.9958; 0.5861 0.1187 0.9961; 0.0289 0.9699 0.8067; 0.2902 0.7247 0.8066; 0.1527 0.6481 0.5056; 0.3390 0.8514 0.4887; 0.5298 0.4850 0.8064; 0.2185 0.7725 0.1934; 0.4019 0.3987 0.5035; 0.5928 0.5980 0.4962; 0.7752 0.2239 0.8067; 0.4808 0.5285 0.1923; 0.6512 0.1498 0.5024; 0.8469 0.3442 0.5037; 0.7194 0.2898 0.1924; 0.9644 0.0267 0.1934; 0.7190 0.7698 0.7026; 0.9697 0.5219 0.6989; 0.5236 0.9753 0.3010; 0.4051 0.9092 0.0041; 0.7709 0.7251 0.2983; 0.8368 0.8427 0.9962; 0.9116 0.4030 0.0041; 0.9012 0.8994 0.5034"}}, "notes_on_the_results": {"doubts": ["In r²SCAN+rVV10, PBEsol and the LDA the cell is polar, so its permittivity may be a frozen ferroelectric's, and far from that at room temperature."]}, "run_times": ["a search with the learned potential PET-MAD, 2 runs (47 atoms): 198 to 302 s each on 16 vCPUs (AMD EPYC).", "a search with the learned potential PET-MAD (47 atoms): 489 s on 32 vCPUs (AMD EPYC).", "PBEsol relaxation in VASP, 7 runs (47 atoms): 439 to 1,021 s each on 32 vCPUs (AMD EPYC, Intel Xeon).", "PBEsol forces on displaced atoms in VASP, 36 runs (47 atoms): 895 to 2,758 s each on 32 vCPUs (AMD EPYC, Intel Xeon).", "r²SCAN+rVV10 relaxation in VASP, 4 runs (47 atoms): 1,099 to 1,825 s each on 32 vCPUs (AMD EPYC, Intel Xeon).", "PBEsol permittivity and Born charges by perturbation theory in VASP, 3 runs (47 atoms): 2,390 to 4,740 s each on 32 vCPUs (AMD EPYC, Intel Xeon).", "r²SCAN+rVV10 forces on displaced atoms in VASP, 17 runs (47 atoms): 722 to 1,798 s each on 32 vCPUs (AMD EPYC, Intel Xeon).", "r²SCAN+rVV10 relaxation under constant forces in VASP, 4 runs (47 atoms): 1,603 to 2,637 s each on 32 vCPUs (AMD EPYC).", "r²SCAN+rVV10 levels on a fine mesh in VASP (47 atoms): 1,434 s on 32 vCPUs (AMD EPYC).", "PBEsol relaxation under constant forces in VASP, 2 runs (47 atoms): 653 to 728 s each on 32 vCPUs (AMD EPYC).", "PBEsol levels on a fine mesh in VASP, 3 runs (47 atoms): 510 to 975 s each on 32 vCPUs (AMD EPYC, Intel Xeon).", "LDA relaxation in VASP, 2 runs (47 atoms): 993 to 1,004 s each on 32 vCPUs (AMD EPYC).", "LDA forces on displaced atoms in VASP, 8 runs (47 atoms): 435 to 1,726 s each on 32 vCPUs (AMD EPYC, Intel Xeon).", "LDA permittivity and Born charges by perturbation theory in VASP (47 atoms): 2,511 s on 32 vCPUs (AMD EPYC).", "LDA relaxation under constant forces in VASP, 2 runs (47 atoms): 744 to 974 s each on 32 vCPUs (AMD EPYC).", "LDA levels on a fine mesh in VASP (47 atoms): 683 s on 32 vCPUs (AMD EPYC).", "HSE06 single point in VASP, 2 runs (47 atoms): 1,633 to 2,079 s each on 32 vCPUs (AMD EPYC).", "dielectric-dependent hybrid single point in VASP (47 atoms): 1,329 s on 32 vCPUs (AMD EPYC)."]}